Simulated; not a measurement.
{"formula": "CaH4C4O6", "space_group": "C222_1", "property": "shifts of the vibrations at Γ with pressure", "method": {"name": "harmonic modes at Γ, from force constants by perturbation theory in r²SCAN, in cells with 2% less and more volume, with the shape and atoms relaxed", "program": "The DFT code, with our own scripts for the modes and their slopes", "known_error": "In our tests on 14 insulators without moments, half of 62 measured slopes, all under 10 cm⁻¹ per GPa, were met within 0.4, and nine in ten within 1.1."}, "notes": ["A Grüneisen parameter is −d ln ν/d ln V, and a slope is that times the frequency over the bulk modulus, both at zero pressure and 0 K.", "In our tests, two codes' Grüneisen parameters differed by up to 0.15 for lines above 170 cm⁻¹, and mostly by up to 0.4 for those from 90 to 150, and none under 90 was compared. For a line near 90 cm⁻¹ that pressure softens fast, they were −5.9 and −4.4.", "Polar modes are taken at their transverse frequencies.", "The remaining notes are on the crystal's structure and ground state.", "The gap in r²SCAN is typically 20 to 30% too narrow, by our tests."], "structure": {"cell": {"a": 7.64, "b": 9.894, "c": 7.206}, "sites": [["Ca", "4b", 0, 0.0883, 0.25], ["H", "8c", -0.0043, 0.3828, 0.5421], ["H", "8c", 0.1597, 0.4502, 0.2614], ["C", "8c", 0.0681, 0.3623, 0.6702], ["C", "8c", 0.1571, 0.2253, 0.6462], ["O", "8c", 0.0679, 0.1323, 0.5738], ["O", "8c", 0.1873, 0.2856, 0.2021], ["O", "8c", 0.2002, 0.4588, 0.7019]], "relaxed_in": "r²SCAN", "starting_structure": "a measured one from the Crystallography Open Database"}, "values": {"highest_mode_slope_cm-1_per_GPa": -20.1, "highest_mode_gruneisen_parameter": -0.32, "least_gruneisen_parameter_of_modes_from_50_cm-1": -1.8, "modes": [{"frequency_cm-1": 58, "symmetry": "B1", "allowed_in": "Raman and infrared", "gruneisen_parameter": -1.8, "slope_cm-1_per_GPa": -2.0, "kinetic_energy_and_motion": "O 55%, C 26%, Ca 17%; shifts C₄H₄O₆ groups"}, {"frequency_cm-1": 109, "symmetry": "A", "allowed_in": "Raman", "gruneisen_parameter": 0.9, "slope_cm-1_per_GPa": 2.0, "kinetic_energy_and_motion": "O 53%, Ca 24%, C 21%; shifts C₄H₄O₆ groups"}, {"frequency_cm-1": 111, "symmetry": "B2", "allowed_in": "Raman and infrared", "gruneisen_parameter": -0.2, "slope_cm-1_per_GPa": -0.4, "kinetic_energy_and_motion": "O 82%; turns C₄H₄O₆ groups"}, {"frequency_cm-1": 123, "symmetry": "B1", "allowed_in": "Raman and infrared", "gruneisen_parameter": 1.1, "slope_cm-1_per_GPa": 2.7, "kinetic_energy_and_motion": "O 74%; turns C₄H₄O₆ groups"}, {"frequency_cm-1": 129, "symmetry": "B3", "allowed_in": "Raman and infrared", "gruneisen_parameter": 1.2, "slope_cm-1_per_GPa": 3.0, "kinetic_energy_and_motion": "O 88%; bends C₄H₄O₆ groups"}, {"frequency_cm-1": 131, "symmetry": "B2", "allowed_in": "Raman and infrared", "gruneisen_parameter": 1.9, "slope_cm-1_per_GPa": 4.7, "kinetic_energy_and_motion": "O 86%; bends C₄H₄O₆ groups"}, {"frequency_cm-1": 140, "symmetry": "A", "allowed_in": "Raman", "gruneisen_parameter": 2.3, "slope_cm-1_per_GPa": 6.3, "kinetic_energy_and_motion": "O 70%, Ca 18%; bends C₄H₄O₆ groups"}, {"frequency_cm-1": 151, "symmetry": "B3", "allowed_in": "Raman and infrared", "gruneisen_parameter": 2.8, "slope_cm-1_per_GPa": 7.9, "kinetic_energy_and_motion": "O 52%, C 36%; shifts C₄H₄O₆ groups"}, {"frequency_cm-1": 157, "symmetry": "A", "allowed_in": "Raman", "gruneisen_parameter": 1.5, "slope_cm-1_per_GPa": 4.5, "kinetic_energy_and_motion": "O 74%; bends C₄H₄O₆ groups"}, {"frequency_cm-1": 171, "symmetry": "B1", "allowed_in": "Raman and infrared", "gruneisen_parameter": 0.85, "slope_cm-1_per_GPa": 2.8, "kinetic_energy_and_motion": "O 50%, Ca 45%"}, {"frequency_cm-1": 173, "symmetry": "B2", "allowed_in": "Raman and infrared", "gruneisen_parameter": 1.41, "slope_cm-1_per_GPa": 4.6, "kinetic_energy_and_motion": "O 53%, Ca 33%"}, {"frequency_cm-1": 176, "symmetry": "B3", "allowed_in": "Raman and infrared", "gruneisen_parameter": 2.5, "slope_cm-1_per_GPa": 8.4, "kinetic_energy_and_motion": "O 81%; turns C₄H₄O₆ groups"}, {"frequency_cm-1": 188, "symmetry": "A", "allowed_in": "Raman", "gruneisen_parameter": 2.07, "slope_cm-1_per_GPa": 7.4, "kinetic_energy_and_motion": "O 80%; turns C₄H₄O₆ groups"}, {"frequency_cm-1": 189, "symmetry": "B1", "allowed_in": "Raman and infrared", "gruneisen_parameter": 4.09, "slope_cm-1_per_GPa": 14.7, "kinetic_energy_and_motion": "O 57%, Ca 31%"}, {"frequency_cm-1": 213, "symmetry": "B3", "allowed_in": "Raman and infrared", "gruneisen_parameter": 2.63, "slope_cm-1_per_GPa": 10.7, "kinetic_energy_and_motion": "Ca 66%, O 27%"}, {"frequency_cm-1": 224, "symmetry": "A", "allowed_in": "Raman", "gruneisen_parameter": 1.75, "slope_cm-1_per_GPa": 7.5, "kinetic_energy_and_motion": "O 48%, Ca 46%"}, {"frequency_cm-1": 231, "symmetry": "B2", "allowed_in": "Raman and infrared", "gruneisen_parameter": 1.96, "slope_cm-1_per_GPa": 8.6, "kinetic_energy_and_motion": "O 57%, Ca 35%; bends C₄H₄O₆ groups"}, {"frequency_cm-1": 239, "symmetry": "B3", "allowed_in": "Raman and infrared", "gruneisen_parameter": 1.95, "slope_cm-1_per_GPa": 8.9, "kinetic_energy_and_motion": "O 56%, Ca 37%"}, {"frequency_cm-1": 244, "symmetry": "B1", "allowed_in": "Raman and infrared", "gruneisen_parameter": 1.83, "slope_cm-1_per_GPa": 8.5, "kinetic_energy_and_motion": "O 67%, Ca 24%"}, {"frequency_cm-1": 283, "symmetry": "B1", "allowed_in": "Raman and infrared", "gruneisen_parameter": 0.68, "slope_cm-1_per_GPa": 3.7, "kinetic_energy_and_motion": "O 74%, C 20%; bends C₄H₄O₆ groups"}, {"frequency_cm-1": 293, "symmetry": "A", "allowed_in": "Raman", "gruneisen_parameter": 2.12, "slope_cm-1_per_GPa": 11.8, "kinetic_energy_and_motion": "O 91%; bends C₄H₄O₆ groups"}, {"frequency_cm-1": 299, "symmetry": "B3", "allowed_in": "Raman and infrared", "gruneisen_parameter": 0.42, "slope_cm-1_per_GPa": 2.4, "kinetic_energy_and_motion": "O 69%, C 22%; bends C₄H₄O₆ groups"}, {"frequency_cm-1": 310, "symmetry": "B3", "allowed_in": "Raman and infrared", "gruneisen_parameter": 1.17, "slope_cm-1_per_GPa": 6.9, "kinetic_energy_and_motion": "O 44%, Ca 38%, C 16%"}, {"frequency_cm-1": 311, "symmetry": "B1", "allowed_in": "Raman and infrared", "gruneisen_parameter": 0.98, "slope_cm-1_per_GPa": 5.8, "kinetic_energy_and_motion": "O 46%, Ca 39%"}, {"frequency_cm-1": 316, "symmetry": "B2", "allowed_in": "Raman and infrared", "gruneisen_parameter": 1.92, "slope_cm-1_per_GPa": 11.5, "kinetic_energy_and_motion": "O 85%; bends C₄H₄O₆ groups"}, {"frequency_cm-1": 343, "symmetry": "B1", "allowed_in": "Raman and infrared", "gruneisen_parameter": 0.42, "slope_cm-1_per_GPa": 2.7, "kinetic_energy_and_motion": "C 45%, O 44%; bends C₄H₄O₆ groups"}, {"frequency_cm-1": 362, "symmetry": "B3", "allowed_in": "Raman and infrared", "gruneisen_parameter": 0.44, "slope_cm-1_per_GPa": 3.0, "kinetic_energy_and_motion": "O 49%, C 38%; bends C₄H₄O₆ groups"}, {"frequency_cm-1": 395, "symmetry": "B2", "allowed_in": "Raman and infrared", "gruneisen_parameter": 0.29, "slope_cm-1_per_GPa": 2.1, "kinetic_energy_and_motion": "O 80%, C 16%; bends C₄H₄O₆ groups"}, {"frequency_cm-1": 400, "symmetry": "A", "allowed_in": "Raman", "gruneisen_parameter": 0.36, "slope_cm-1_per_GPa": 2.7, "kinetic_energy_and_motion": "O 80%; bends C₄H₄O₆ groups"}, {"frequency_cm-1": 425, "symmetry": "B2", "allowed_in": "Raman and infrared", "gruneisen_parameter": 0.48, "slope_cm-1_per_GPa": 3.9, "kinetic_energy_and_motion": "O 86%; bends C₄H₄O₆ groups"}, {"frequency_cm-1": 427, "symmetry": "B1", "allowed_in": "Raman and infrared", "gruneisen_parameter": 0.31, "slope_cm-1_per_GPa": 2.5, "kinetic_energy_and_motion": "O 83%; bends C₄H₄O₆ groups"}, {"frequency_cm-1": 429, "symmetry": "B3", "allowed_in": "Raman and infrared", "gruneisen_parameter": 0.38, "slope_cm-1_per_GPa": 3.1, "kinetic_energy_and_motion": "O 82%; bends C₄H₄O₆ groups"}, {"frequency_cm-1": 430, "symmetry": "A", "allowed_in": "Raman", "gruneisen_parameter": 0.48, "slope_cm-1_per_GPa": 4.0, "kinetic_energy_and_motion": "O 85%; bends C₄H₄O₆ groups"}, {"frequency_cm-1": 536, "symmetry": "B2", "allowed_in": "Raman and infrared", "gruneisen_parameter": 0.43, "slope_cm-1_per_GPa": 4.4, "kinetic_energy_and_motion": "O 76%, C 16%; bends C₄H₄O₆ groups"}, {"frequency_cm-1": 541, "symmetry": "A", "allowed_in": "Raman", "gruneisen_parameter": 0.42, "slope_cm-1_per_GPa": 4.4, "kinetic_energy_and_motion": "O 76%, C 16%; bends C₄H₄O₆ groups"}, {"frequency_cm-1": 561, "symmetry": "B1", "allowed_in": "Raman and infrared", "gruneisen_parameter": 0.26, "slope_cm-1_per_GPa": 2.8, "kinetic_energy_and_motion": "O 69%, C 23%; bends C₄H₄O₆ groups"}, {"frequency_cm-1": 571, "symmetry": "B3", "allowed_in": "Raman and infrared", "gruneisen_parameter": 0.28, "slope_cm-1_per_GPa": 3.0, "kinetic_energy_and_motion": "O 69%, C 24%; bends C₄H₄O₆ groups"}, {"frequency_cm-1": 654, "symmetry": "A", "allowed_in": "Raman", "gruneisen_parameter": 0.18, "slope_cm-1_per_GPa": 2.2, "kinetic_energy_and_motion": "C 54%, H 30%, O 16%; bends C₄H₄O₆ groups"}, {"frequency_cm-1": 656, "symmetry": "B2", "allowed_in": "Raman and infrared", "gruneisen_parameter": 0.29, "slope_cm-1_per_GPa": 3.6, "kinetic_energy_and_motion": "C 48%, H 38%; bends C₄H₄O₆ groups"}, {"frequency_cm-1": 693, "symmetry": "B1", "allowed_in": "Raman and infrared", "gruneisen_parameter": 0.49, "slope_cm-1_per_GPa": 6.5, "kinetic_energy_and_motion": "H 83%; bends C₄H₄O₆ groups"}, {"frequency_cm-1": 702, "symmetry": "B2", "allowed_in": "Raman and infrared", "gruneisen_parameter": 0.38, "slope_cm-1_per_GPa": 5.0, "kinetic_energy_and_motion": "H 56%, C 25%, O 19%; bends C₄H₄O₆ groups"}, {"frequency_cm-1": 712, "symmetry": "A", "allowed_in": "Raman", "gruneisen_parameter": 0.43, "slope_cm-1_per_GPa": 5.9, "kinetic_energy_and_motion": "H 61%, C 21%, O 18%; bends C₄H₄O₆ groups"}, {"frequency_cm-1": 730, "symmetry": "B3", "allowed_in": "Raman and infrared", "gruneisen_parameter": 0.41, "slope_cm-1_per_GPa": 5.7, "kinetic_energy_and_motion": "H 69%, O 19%; bends C₄H₄O₆ groups"}, {"frequency_cm-1": 756, "symmetry": "B1", "allowed_in": "Raman and infrared", "gruneisen_parameter": 0.15, "slope_cm-1_per_GPa": 2.1, "kinetic_energy_and_motion": "C 47%, O 37%, H 16%; bends C₄H₄O₆ groups"}, {"frequency_cm-1": 765, "symmetry": "B3", "allowed_in": "Raman and infrared", "gruneisen_parameter": 0.24, "slope_cm-1_per_GPa": 3.5, "kinetic_energy_and_motion": "C 44%, O 29%, H 28%; bends C₄H₄O₆ groups"}, {"frequency_cm-1": 769, "symmetry": "A", "allowed_in": "Raman", "gruneisen_parameter": 0.2, "slope_cm-1_per_GPa": 2.9, "kinetic_energy_and_motion": "O 49%, C 42%; bends C₄H₄O₆ groups"}, {"frequency_cm-1": 770, "symmetry": "B2", "allowed_in": "Raman and infrared", "gruneisen_parameter": 0.22, "slope_cm-1_per_GPa": 3.2, "kinetic_energy_and_motion": "O 50%, C 41%; bends C₄H₄O₆ groups"}, {"frequency_cm-1": 814, "symmetry": "B1", "allowed_in": "Raman and infrared", "gruneisen_parameter": 0.17, "slope_cm-1_per_GPa": 2.6, "kinetic_energy_and_motion": "C 53%, O 33%; bends C₄H₄O₆ groups"}, {"frequency_cm-1": 815, "symmetry": "B3", "allowed_in": "Raman and infrared", "gruneisen_parameter": 0.15, "slope_cm-1_per_GPa": 2.3, "kinetic_energy_and_motion": "C 53%, O 33%; bends C₄H₄O₆ groups"}, {"frequency_cm-1": 955, "symmetry": "B1", "allowed_in": "Raman and infrared", "gruneisen_parameter": 0.21, "slope_cm-1_per_GPa": 3.7, "kinetic_energy_and_motion": "C 52%, O 29%, H 19%; stretches C–C"}, {"frequency_cm-1": 956, "symmetry": "B2", "allowed_in": "Raman and infrared", "gruneisen_parameter": 0.2, "slope_cm-1_per_GPa": 3.6, "kinetic_energy_and_motion": "C 59%, O 35%; stretches C–C"}, {"frequency_cm-1": 960, "symmetry": "B3", "allowed_in": "Raman and infrared", "gruneisen_parameter": 0.23, "slope_cm-1_per_GPa": 4.3, "kinetic_energy_and_motion": "C 51%, O 30%, H 19%; stretches C–C"}, {"frequency_cm-1": 962, "symmetry": "A", "allowed_in": "Raman", "gruneisen_parameter": 0.23, "slope_cm-1_per_GPa": 4.2, "kinetic_energy_and_motion": "C 59%, O 35%; stretches C–C"}, {"frequency_cm-1": 1034, "symmetry": "B2", "allowed_in": "Raman and infrared", "gruneisen_parameter": 0.2, "slope_cm-1_per_GPa": 3.9, "kinetic_energy_and_motion": "C 83%; stretches C–C"}, {"frequency_cm-1": 1036, "symmetry": "A", "allowed_in": "Raman", "gruneisen_parameter": 0.2, "slope_cm-1_per_GPa": 4.0, "kinetic_energy_and_motion": "C 84%; stretches C–C"}, {"frequency_cm-1": 1090, "symmetry": "B1", "allowed_in": "Raman and infrared", "gruneisen_parameter": 0.34, "slope_cm-1_per_GPa": 7.1, "kinetic_energy_and_motion": "C 59%, O 32%; stretches C–O"}, {"frequency_cm-1": 1097, "symmetry": "B3", "allowed_in": "Raman and infrared", "gruneisen_parameter": 0.35, "slope_cm-1_per_GPa": 7.4, "kinetic_energy_and_motion": "C 59%, O 31%; stretches C–O"}, {"frequency_cm-1": 1098, "symmetry": "B2", "allowed_in": "Raman and infrared", "gruneisen_parameter": 0.32, "slope_cm-1_per_GPa": 6.8, "kinetic_energy_and_motion": "C 51%, O 38%; stretches C–O"}, {"frequency_cm-1": 1102, "symmetry": "A", "allowed_in": "Raman", "gruneisen_parameter": 0.34, "slope_cm-1_per_GPa": 7.2, "kinetic_energy_and_motion": "C 53%, O 37%; stretches C–O"}, {"frequency_cm-1": 1234, "symmetry": "B1", "allowed_in": "Raman and infrared", "gruneisen_parameter": 0.1, "slope_cm-1_per_GPa": 2.4, "kinetic_energy_and_motion": "H 80%; bends C₄H₄O₆ groups"}, {"frequency_cm-1": 1242, "symmetry": "B3", "allowed_in": "Raman and infrared", "gruneisen_parameter": 0.1, "slope_cm-1_per_GPa": 2.3, "kinetic_energy_and_motion": "H 78%; bends C₄H₄O₆ groups"}, {"frequency_cm-1": 1255, "symmetry": "B2", "allowed_in": "Raman and infrared", "gruneisen_parameter": 0.06, "slope_cm-1_per_GPa": 1.5, "kinetic_energy_and_motion": "H 87%; bends C₄H₄O₆ groups"}, {"frequency_cm-1": 1262, "symmetry": "A", "allowed_in": "Raman", "gruneisen_parameter": 0.07, "slope_cm-1_per_GPa": 1.6, "kinetic_energy_and_motion": "H 88%; bends C₄H₄O₆ groups"}, {"frequency_cm-1": 1273, "symmetry": "B1", "allowed_in": "Raman and infrared", "gruneisen_parameter": 0.06, "slope_cm-1_per_GPa": 1.4, "kinetic_energy_and_motion": "H 77%, C 15%; bends C₄H₄O₆ groups"}, {"frequency_cm-1": 1280, "symmetry": "B3", "allowed_in": "Raman and infrared", "gruneisen_parameter": 0.08, "slope_cm-1_per_GPa": 2.0, "kinetic_energy_and_motion": "H 81%; bends C₄H₄O₆ groups"}, {"frequency_cm-1": 1310, "symmetry": "B2", "allowed_in": "Raman and infrared", "gruneisen_parameter": 0.05, "slope_cm-1_per_GPa": 1.3, "kinetic_energy_and_motion": "H 76%, C 19%; bends C₄H₄O₆ groups"}, {"frequency_cm-1": 1326, "symmetry": "A", "allowed_in": "Raman", "gruneisen_parameter": 0.12, "slope_cm-1_per_GPa": 2.9, "kinetic_energy_and_motion": "H 71%, C 19%; bends C₄H₄O₆ groups"}, {"frequency_cm-1": 1346, "symmetry": "B1", "allowed_in": "Raman and infrared", "gruneisen_parameter": 0.11, "slope_cm-1_per_GPa": 2.7, "kinetic_energy_and_motion": "H 44%, C 31%, O 26%"}, {"frequency_cm-1": 1348, "symmetry": "B3", "allowed_in": "Raman and infrared", "gruneisen_parameter": 0.12, "slope_cm-1_per_GPa": 3.0, "kinetic_energy_and_motion": "H 41%, C 33%, O 26%"}, {"frequency_cm-1": 1401, "symmetry": "A", "allowed_in": "Raman", "gruneisen_parameter": 0.12, "slope_cm-1_per_GPa": 3.3, "kinetic_energy_and_motion": "H 83%; bends C₄H₄O₆ groups"}, {"frequency_cm-1": 1414, "symmetry": "B2", "allowed_in": "Raman and infrared", "gruneisen_parameter": 0.18, "slope_cm-1_per_GPa": 4.8, "kinetic_energy_and_motion": "H 72%, C 16%; bends C₄H₄O₆ groups"}, {"frequency_cm-1": 1441, "symmetry": "B2", "allowed_in": "Raman and infrared", "gruneisen_parameter": 0.19, "slope_cm-1_per_GPa": 5.2, "kinetic_energy_and_motion": "C 55%, O 27%, H 18%; stretches C–O symmetrically"}, {"frequency_cm-1": 1446, "symmetry": "A", "allowed_in": "Raman", "gruneisen_parameter": 0.21, "slope_cm-1_per_GPa": 5.8, "kinetic_energy_and_motion": "C 55%, O 29%, H 16%; stretches C–O symmetrically"}, {"frequency_cm-1": 1457, "symmetry": "B1", "allowed_in": "Raman and infrared", "gruneisen_parameter": 0.19, "slope_cm-1_per_GPa": 5.1, "kinetic_energy_and_motion": "C 52%, H 31%, O 17%"}, {"frequency_cm-1": 1462, "symmetry": "B3", "allowed_in": "Raman and infrared", "gruneisen_parameter": 0.19, "slope_cm-1_per_GPa": 5.3, "kinetic_energy_and_motion": "C 51%, H 33%, O 16%"}, {"frequency_cm-1": 1595, "symmetry": "A", "allowed_in": "Raman", "gruneisen_parameter": 0.12, "slope_cm-1_per_GPa": 3.6, "kinetic_energy_and_motion": "C 72%, O 27%; stretches C–O antisymmetrically"}, {"frequency_cm-1": 1598, "symmetry": "B3", "allowed_in": "Raman and infrared", "gruneisen_parameter": 0.11, "slope_cm-1_per_GPa": 3.3, "kinetic_energy_and_motion": "C 70%, O 26%; stretches C–O antisymmetrically"}, {"frequency_cm-1": 1598, "symmetry": "B1", "allowed_in": "Raman and infrared", "gruneisen_parameter": 0.13, "slope_cm-1_per_GPa": 4.0, "kinetic_energy_and_motion": "C 70%, O 24%; stretches C–O antisymmetrically"}, {"frequency_cm-1": 1622, "symmetry": "B2", "allowed_in": "Raman and infrared", "gruneisen_parameter": 0.13, "slope_cm-1_per_GPa": 4.0, "kinetic_energy_and_motion": "C 71%, O 27%; stretches C–O antisymmetrically"}, {"frequency_cm-1": 3019, "symmetry": "A", "allowed_in": "Raman", "gruneisen_parameter": 0.06, "slope_cm-1_per_GPa": 3.4, "kinetic_energy_and_motion": "H 93%; stretches C–H"}, {"frequency_cm-1": 3020, "symmetry": "B2", "allowed_in": "Raman and infrared", "gruneisen_parameter": 0.06, "slope_cm-1_per_GPa": 3.4, "kinetic_energy_and_motion": "H 93%; stretches C–H"}, {"frequency_cm-1": 3031, "symmetry": "B3", "allowed_in": "Raman and infrared", "gruneisen_parameter": 0.06, "slope_cm-1_per_GPa": 3.4, "kinetic_energy_and_motion": "H 92%; stretches C–H"}, {"frequency_cm-1": 3033, "symmetry": "B1", "allowed_in": "Raman and infrared", "gruneisen_parameter": 0.06, "slope_cm-1_per_GPa": 3.6, "kinetic_energy_and_motion": "H 92%; stretches C–H"}, {"frequency_cm-1": 3248, "symmetry": "B1", "allowed_in": "Raman and infrared", "gruneisen_parameter": -0.33, "slope_cm-1_per_GPa": -20.7, "kinetic_energy_and_motion": "H 93%; stretches O–H"}, {"frequency_cm-1": 3248, "symmetry": "A", "allowed_in": "Raman", "gruneisen_parameter": -0.33, "slope_cm-1_per_GPa": -20.5, "kinetic_energy_and_motion": "H 93%; stretches O–H"}, {"frequency_cm-1": 3249, "symmetry": "B2", "allowed_in": "Raman and infrared", "gruneisen_parameter": -0.33, "slope_cm-1_per_GPa": -20.6, "kinetic_energy_and_motion": "H 93%; stretches O–H"}, {"frequency_cm-1": 3253, "symmetry": "B3", "allowed_in": "Raman and infrared", "gruneisen_parameter": -0.32, "slope_cm-1_per_GPa": -20.1, "kinetic_energy_and_motion": "H 93%; stretches O–H"}], "bulk_modulus_GPa": 53, "percent_change_of_axes_for_1_percent_of_volume": {"a": 0.21, "b": 0.21, "c": 0.58}}, "ground_state": {"method": "r²SCAN", "program": "dft", "energy_above_hull_meV_per_atom": 137, "magnetic_order": "none"}, "notes_on_the_results": {"notes": ["A separate calculation of its harmonic spectrum, by frozen waves, found no imaginary mode at its own wavevectors."]}, "run_times": {"this_property": ["r²SCAN relaxation in a fixed cell, 8 runs (30 atoms, 144 k-points): from 17 s (4 steps) to 39 s (8 steps) on 16 vCPUs (AMD EPYC), summing to 3.4 min.", "r²SCAN DFPT Γ-point phonons with their ground state, 3 runs (30 atoms, 36 k-points): 86 s to 1.9 min each on 16 vCPUs (Intel Xeon), summing to 5.0 min.", "Together these used 2.2 vCPU-hours."]}}